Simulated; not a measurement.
{"material": "amorphous SiO₂/largely crystalline HfO₂ with an oxide layer of 75% Dy and 25% Sn", "family": "dipole layers between amorphous silica and largely crystalline hafnia", "design": {"dopant": "Dy", "codopant": "Sn", "share": 25}, "added_cations_1e14_per_cm2": {"Dy": 5.44, "Sn": 1.81}, "method": "Learned potentials made this structure. NEP89 quenched the two films, and PET-MAD relaxed them, and then, with every mass set to 25 u, melted the middle of the stack at 5000 K, held it at 3200 K for 4.5 ps, cooled it to 1400 K in 9 ps and then to 100 K, and relaxed it. r²SCAN in our DFT code at 500 eV (PAW, Γ point, dipole correction) then relaxed it for up to 12 steps, towards 0.12 eV/Å. Atoms tagged 0 stayed where the potentials put them, and those tagged 2 moved as one body. The undoped stacks' and crystalline oxides' values were calculated beforehand in our DFT code, with the same PAW files. A threshold shift is the vacuum step of a blank, which is the same stack with a layer of HfO₂, less this stack's. The learned potential is poor for open 4f shells, so it melted Y in place of Dy, and only the DFT relaxation tells the two apart. There Dy is trivalent, with its 4f electrons held in the core, so their levels are left out of the gap.", "check_against_measurements": "This method missed its check: for six elements, differences between mean shifts were 0.32 V off, where 0.25 was allowed and predicting no change gives 0.44. That supports a large change's direction, and not its size. The other quantities are unchecked. Measured with Dy alone, in other stacks: about −0.25 V from a 1 nm cap, of which an unknown share reached the interface (Van Elshocht et al., Journal of Vacuum Science and Technology B 27, 209, 2009). No measured shift was compared for Sn.", "limits": "There is no silicon channel, gate metal or fixed charge, and the layer was put at the interface by hand. The potentials have no explicit long-range electrostatics. PET-MAD's energies favour large dipoles more than r²SCAN's do, so it probably exaggerates differences between layers. The slab's free faces can set its gap. The melt's height is fixed by an assumed volume for each oxide, which the added thickness mostly repeats.", "note": "This is one small glass. Its step scatters from glass to glass by 0.6 to 1.2 V, depending on the layer, so only the mean of many is a prediction. A state's shares are as our DFT code divides it among the atoms, and another division would give other shares.", "caution": "Some of these results are doubtful; see the notes after them.", "zero_of_the_shifts": "The blank only adds HfO₂ to HfO₂, which should shift nothing, yet its vacuum step lies 0.26 ± 0.05 V from that of the stack with no layer, for an unknown cause. So the zero of these shifts is unsure by about that much, and those from the blank were mostly more negative than the measured ones. This layer's mean shift is negative from the blank and positive from the stack with no layer, so the calculation doesn't show which way it moves a threshold.", "threshold_shift_of_all_cells_V": {"mean": -0.245, "standard_error": 0.073, "cells": 123, "mean_from_the_stack_with_no_layer": 0.01}, "r2SCAN": {"vacuum_step_hafnia_less_silica_eV": -1.483, "slab_gap_eV": 3.788, "highest_filled_state_shares": {"O": 0.96, "Si": 0.01, "Hf": 0.02, "Dy": 0.01, "Sn": 0.0}, "lowest_empty_state_shares": {"O": 0.59, "Si": 0.03, "Hf": 0.08, "Dy": 0.02, "Sn": 0.29}, "threshold_shift_V": 0.38, "largest_force_left_eV_per_angstrom": 0.089, "dopants": {"Dy": {"effective_coordination_number": 5.26, "oxygen_bond_angstrom": 2.267, "share_of_its_oxygens_on_Si": 0.33, "share_of_its_oxygens_on_Hf": 0.85}, "Sn": {"effective_coordination_number": 4.48, "oxygen_bond_angstrom": 1.966, "share_of_its_oxygens_on_Si": 0.67, "share_of_its_oxygens_on_Hf": 0.44}}, "Si_O_Si_bridges": 40, "oxygens_on_one_Si": 16, "O_O_bonds": 0}, "structure_from_the_learned_potentials": {"cell_angstrom": [10.5, 10.5, 29.0], "elements": "O Si O Si O O Si Si O Si O Si O O O O Si O O O O Si Si O O O Si O O O O O Si O O O O Si O O O O Si O O Si Si Si O O O Si O O Si O O O O O O Si Si O O O O O Si Si Si Si O O O O O Hf O Hf O Hf O O O O Hf O O O Hf O O O Hf Hf O O O O O Hf O O O Hf O O O O O Hf Hf Hf Hf Hf Hf O O Hf O O O O Hf Hf O Hf O O Hf O Hf O O O O Hf Hf Hf O O O O O O Dy O Dy Dy O O Sn Dy Sn O O O O O O Dy O O Dy", "tags": "110001111000001110101000011001101010100010010100000011001001111111111100121211121111221212211211111221221222122112122122212212122222111122121211111111111111111111111", "positions_angstrom": [[2.846, 2.016, 11.972], [7.025, 2.3, 11.007], [5.775, 4.204, 5.425], [0.482, 7.724, 6.068], [7.397, 4.171, 7.435], [2.878, 3.727, 9.893], [5.678, 10.492, 10.808], [5.727, 0.045, 13.813], [7.037, 3.626, 11.941], [7.151, 4.893, 5.988], [1.87, 5.605, 8.304], [2.647, 4.184, 8.314], [4.549, 8.046, 6.326], [10.038, 4.964, 7.3], [7.094, 2.793, 9.501], [5.952, 5.718, 10.706], [5.779, 6.986, 9.767], [0.224, 9.252, 5.524], [7.217, 7.788, 9.771], [6.677, 8.81, 7.439], [5.612, 1.568, 11.185], [1.114, 0.074, 5.977], [10.056, 5.0, 5.669], [2.691, 8.866, 8.229], [0.391, 0.531, 7.345], [1.943, 4.4, 12.367], [3.035, 3.556, 11.505], [0.072, 7.45, 7.644], [1.223, 1.496, 5.195], [10.315, 5.965, 9.908], [2.066, 1.482, 14.625], [8.544, 4.627, 5.164], [3.34, 8.986, 9.72], [0.797, 4.043, 5.188], [0.212, 0.764, 12.05], [3.434, 2.932, 5.48], [6.87, 10.249, 9.724], [5.918, 7.465, 6.957], [4.088, 4.281, 7.579], [10.306, 6.548, 5.186], [5.494, 9.323, 14.876], [8.363, 1.619, 7.53], [0.286, 5.98, 8.324], [9.861, 3.204, 11.695], [2.669, 10.062, 6.03], [0.752, 4.858, 16.624], [9.507, 0.617, 8.152], [7.537, 9.067, 8.785], [5.611, 6.534, 8.25], [2.092, 7.518, 6.016], [8.942, 9.605, 8.257], [4.738, 3.371, 6.382], [8.173, 1.317, 11.518], [9.911, 1.293, 9.589], [7.131, 2.637, 7.92], [1.788, 3.089, 7.442], [9.869, 8.306, 11.065], [5.706, 2.26, 7.153], [6.842, 6.506, 6.02], [6.65, 5.624, 13.237], [4.314, 10.25, 10.004], [9.753, 1.692, 11.173], [5.936, 4.842, 12.041], [4.387, 7.762, 10.159], [4.451, 4.19, 12.096], [1.472, 7.088, 11.862], [5.902, 9.817, 12.318], [2.026, 9.258, 10.512], [2.906, 1.076, 13.287], [10.402, 6.809, 11.321], [1.808, 2.898, 5.804], [3.081, 8.616, 6.664], [5.301, 5.094, 20.182], [1.979, 8.985, 23.832], [8.42, 10.348, 19.937], [5.479, 8.983, 23.828], [5.462, 10.38, 20.226], [6.852, 2.297, 15.968], [9.112, 5.527, 20.155], [3.73, 2.586, 23.394], [1.781, 5.129, 20.177], [5.009, 3.931, 18.377], [9.183, 2.782, 19.829], [3.478, 8.04, 18.077], [3.732, 4.055, 22.003], [7.232, 4.054, 22.012], [7.194, 5.906, 19.564], [1.988, 6.542, 23.776], [5.144, 7.199, 16.449], [0.229, 4.058, 22.015], [7.229, 2.581, 23.398], [2.113, 0.336, 20.101], [5.689, 2.372, 19.498], [8.979, 6.541, 23.783], [3.693, 6.687, 19.682], [3.934, 1.167, 19.654], [4.983, 2.902, 16.593], [6.881, 0.933, 14.495], [3.083, 2.8, 18.828], [1.983, 3.734, 23.824], [7.234, 1.329, 21.812], [4.767, 9.198, 16.894], [3.738, 6.583, 21.818], [0.222, 1.332, 21.817], [0.904, 6.141, 17.651], [5.482, 5.172, 22.3], [0.227, 9.304, 22.018], [7.232, 6.582, 21.821], [6.552, 9.539, 17.783], [3.728, 9.303, 22.011], [8.978, 3.732, 23.832], [0.343, 6.702, 19.634], [10.047, 7.259, 14.753], [3.731, 7.834, 23.404], [3.165, 6.63, 16.322], [0.229, 7.837, 23.411], [8.98, 5.173, 22.308], [1.216, 0.489, 16.881], [5.481, 1.289, 23.764], [7.23, 7.834, 23.408], [3.728, 1.328, 21.812], [7.794, 1.528, 17.517], [7.232, 9.301, 22.014], [5.481, 6.539, 23.777], [1.409, 9.905, 15.181], [0.228, 2.585, 23.402], [4.453, 1.04, 13.772], [5.48, 10.417, 22.295], [0.232, 6.584, 21.826], [8.978, 8.984, 23.836], [1.978, 10.42, 22.301], [5.477, 3.731, 23.824], [6.831, 9.018, 19.707], [1.593, 6.913, 14.814], [4.06, 6.343, 14.328], [2.938, 8.873, 15.859], [1.978, 1.293, 23.768], [8.978, 10.421, 22.302], [7.676, 1.698, 19.513], [1.983, 5.174, 22.302], [3.748, 5.496, 18.009], [8.976, 1.29, 23.775], [10.321, 8.473, 18.857], [5.559, 7.508, 19.841], [0.068, 9.005, 13.777], [6.839, 4.665, 18.083], [8.878, 4.237, 13.317], [2.398, 10.027, 13.163], [0.757, 3.096, 19.742], [6.214, 7.205, 14.639], [3.847, 0.279, 17.829], [0.625, 3.475, 17.495], [0.785, 9.411, 11.951], [1.734, 9.438, 18.473], [2.446, 6.046, 13.265], [0.128, 8.625, 16.2], [8.221, 7.657, 15.49], [10.159, 5.23, 15.446], [2.011, 7.742, 20.052], [7.881, 3.567, 15.051], [2.265, 4.651, 15.942], [2.509, 2.353, 16.646], [7.923, 7.541, 18.745], [9.715, 6.236, 12.735], [8.807, 8.961, 17.325]]}, "structure_after_r2SCAN": {"cell_angstrom": [10.5, 10.5, 29.0], "elements": "O Si O Si O O Si Si O Si O Si O O O O Si O O O O Si Si O O O Si O O O O O Si O O O O Si O O O O Si O O Si Si Si O O O Si O O Si O O O O O O Si Si O O O O O Si Si Si Si O O O O O Hf O Hf O Hf O O O O Hf O O O Hf O O O Hf Hf O O O O O Hf O O O Hf O O O O O Hf Hf Hf Hf Hf Hf O O Hf O O O O Hf Hf O Hf O O Hf O Hf O O O O Hf Hf Hf O O O O O O Dy O Dy Dy O O Sn Dy Sn O O O O O O Dy O O Dy", "tags": "110001111000001110101000011001101010100010010100000011001001111111111100121211121111221212211211111221221222122112122122212212122222111122121211111111111111111111111", "positions_angstrom": [[2.745, 1.941, 11.83], [6.97, 2.28, 10.989], [5.775, 4.204, 5.425], [0.482, 7.724, 6.068], [7.397, 4.171, 7.435], [2.856, 3.708, 9.859], [5.624, 10.491, 10.721], [5.526, -0.031, 13.688], [6.931, 3.605, 11.91], [7.151, 4.893, 5.988], [1.87, 5.605, 8.304], [2.647, 4.184, 8.314], [4.549, 8.046, 6.326], [10.038, 4.964, 7.3], [7.085, 2.791, 9.495], [5.865, 5.709, 10.701], [5.756, 6.99, 9.768], [0.224, 9.252, 5.524], [7.192, 7.792, 9.778], [6.677, 8.81, 7.439], [5.554, 1.554, 11.134], [1.114, 0.074, 5.977], [10.056, 5.0, 5.669], [2.691, 8.866, 8.229], [0.391, 0.531, 7.345], [1.817, 4.3, 12.295], [2.952, 3.497, 11.456], [0.072, 7.45, 7.644], [1.223, 1.496, 5.195], [10.201, 5.919, 9.849], [1.851, 1.484, 14.432], [8.544, 4.627, 5.164], [3.332, 8.986, 9.702], [0.797, 4.043, 5.188], [0.144, 0.772, 12.022], [3.434, 2.932, 5.48], [6.855, 10.26, 9.686], [5.918, 7.465, 6.957], [4.088, 4.281, 7.579], [10.306, 6.548, 5.186], [5.176, 9.252, 14.715], [8.363, 1.619, 7.53], [0.286, 5.98, 8.324], [9.748, 3.22, 11.686], [2.669, 10.062, 6.03], [0.416, 4.828, 16.376], [9.507, 0.617, 8.152], [7.537, 9.067, 8.785], [5.611, 6.534, 8.25], [2.092, 7.518, 6.016], [8.942, 9.605, 8.257], [4.738, 3.371, 6.382], [8.111, 1.297, 11.514], [9.882, 1.29, 9.592], [7.131, 2.637, 7.92], [1.788, 3.089, 7.442], [9.773, 8.321, 10.868], [5.706, 2.26, 7.153], [6.842, 6.506, 6.02], [6.502, 5.567, 13.23], [4.294, 10.271, 9.867], [9.677, 1.713, 11.164], [5.818, 4.798, 12.013], [4.374, 7.776, 10.162], [4.348, 4.127, 12.068], [1.301, 7.039, 11.748], [5.759, 9.761, 12.205], [2.044, 9.251, 10.53], [2.741, 1.021, 13.156], [10.231, 6.815, 11.218], [1.808, 2.898, 5.804], [3.081, 8.616, 6.664], [4.932, 4.979, 19.914], [1.581, 8.85, 23.554], [8.054, 10.219, 19.686], [5.081, 8.848, 23.55], [5.055, 10.252, 19.958], [6.57, 2.202, 15.801], [8.725, 5.423, 19.875], [3.332, 2.45, 23.117], [1.381, 5.019, 19.9], [4.653, 3.817, 18.145], [8.774, 2.678, 19.598], [3.114, 7.948, 17.86], [3.334, 3.92, 21.726], [6.833, 3.918, 21.735], [6.825, 5.817, 19.271], [1.59, 6.407, 23.499], [4.838, 7.153, 16.308], [-0.169, 3.923, 21.738], [6.831, 2.446, 23.121], [1.719, 0.221, 19.823], [5.322, 2.249, 19.244], [8.581, 6.406, 23.506], [3.304, 6.573, 19.429], [3.539, 1.066, 19.403], [4.661, 2.796, 16.37], [6.71, 0.787, 14.391], [2.728, 2.733, 18.618], [1.585, 3.598, 23.546], [6.835, 1.193, 21.535], [4.412, 9.148, 16.693], [3.34, 6.448, 21.54], [-0.176, 1.197, 21.54], [0.571, 6.13, 17.376], [5.084, 5.037, 22.023], [-0.171, 9.168, 21.741], [6.834, 6.446, 21.544], [6.176, 9.493, 17.582], [3.33, 9.168, 21.734], [8.579, 3.597, 23.554], [-0.047, 6.624, 19.377], [9.758, 7.307, 14.615], [3.333, 7.699, 23.127], [2.85, 6.586, 16.142], [-0.169, 7.701, 23.134], [8.581, 5.038, 22.03], [0.885, 0.532, 16.686], [5.082, 1.154, 23.486], [6.831, 7.698, 23.131], [3.33, 1.193, 21.535], [7.511, 1.34, 17.302], [6.833, 9.165, 21.736], [5.083, 6.404, 23.5], [1.102, 9.946, 14.996], [-0.17, 2.45, 23.124], [4.282, 0.999, 13.661], [5.082, 10.282, 22.017], [-0.167, 6.449, 21.549], [8.579, 8.849, 23.558], [1.58, 10.285, 22.023], [5.079, 3.596, 23.547], [6.446, 8.895, 19.476], [1.288, 6.892, 14.662], [3.795, 6.319, 14.186], [2.573, 8.86, 15.698], [1.58, 1.158, 23.491], [8.58, 10.286, 22.024], [7.294, 1.57, 19.288], [1.584, 5.039, 22.024], [3.384, 5.382, 17.758], [8.577, 1.155, 23.498], [9.934, 8.402, 18.644], [5.178, 7.389, 19.577], [-0.183, 8.99, 13.587], [6.486, 4.544, 17.82], [8.706, 4.258, 13.29], [2.231, 9.969, 13.081], [0.36, 2.999, 19.472], [5.958, 7.172, 14.54], [3.479, 0.225, 17.578], [0.275, 3.461, 17.256], [0.648, 9.406, 11.81], [1.352, 9.333, 18.174], [2.177, 5.977, 13.169], [-0.19, 8.698, 16.038], [7.936, 7.696, 15.357], [9.821, 5.211, 15.205], [1.621, 7.638, 19.79], [7.657, 3.438, 14.93], [1.909, 4.601, 15.667], [2.194, 2.341, 16.439], [7.551, 7.468, 18.48], [9.484, 6.293, 12.605], [8.452, 9.054, 17.164]]}, "notes_on_the_results": {"known_limit": "Where our DFT code holds a lanthanide's 4f shell in the core, it uses pslibrary's PAW files with an added f projector. That projector was set by agreement with VASP, so a repeat in VASP isn't wholly independent. "}, "run_times": ["melt and quench of 2 cells with the learned potential PET-MAD, 64 runs (165 atoms): 2,145 to 5,283 s each on 4 vCPUs (AMD EPYC, Intel Xeon).", "r²SCAN relaxation in our DFT code, 126 runs (165 atoms): 118 to 1,327 s each on 16 vCPUs (AMD EPYC, Intel Xeon).", "HSE06 single point in our DFT code, 4 runs (165 atoms): 868 to 1,175 s each on 16 vCPUs (AMD EPYC, Intel Xeon)."]}